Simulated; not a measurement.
{"material": "amorphous SiO₂/largely crystalline HfO₂ with an oxide layer of 75% Al and 25% Ti", "family": "dipole layers between amorphous silica and largely crystalline hafnia", "design": {"dopant": "Al", "codopant": "Ti", "share": 25}, "added_cations_1e14_per_cm2": {"Al": 5.44, "Ti": 1.81}, "method": "Learned potentials made this structure. NEP89 quenched the two films, and PET-MAD relaxed them, and then, with every mass set to 25 u, melted the middle of the stack at 5000 K, held it at 3200 K for 4.5 ps, cooled it to 1400 K in 9 ps and then to 100 K, and relaxed it. r²SCAN at 500 eV (PAW, Γ point, dipole correction) then relaxed it for up to 12 steps, towards 0.12 eV/Å. Atoms tagged 0 stayed where the potentials put them, and those tagged 2 moved as one body. The undoped stacks' and crystalline oxides' values were calculated beforehand in the DFT code, with the same PAW files. A threshold shift is the vacuum step of a blank, which is the same stack with a layer of HfO₂, less this stack's.", "check_against_measurements": "This method missed its check: for six elements, differences between mean shifts were 0.32 V off, where 0.25 was allowed and predicting no change gives 0.44. That supports a large change's direction, and not its size. The other quantities are unchecked. Measured with Al alone, in other stacks: +40 mV for each 10¹⁴/cm² (Suarez-Segovia et al., IEEE Electron Device Letters), and +0.12 V for 0.56 nm of its oxide (Zheng et al., IEEE Transactions on Electron Devices, 2022). Measured with Ti alone, in other stacks: about +0.25 V for 1 nm of its oxide (Maeng et al., Applied Physics Letters 96, 082905, 2010).", "limits": "There is no silicon channel, gate metal or fixed charge, and the layer was put at the interface by hand. The potentials have no explicit long-range electrostatics. PET-MAD's energies favour large dipoles more than r²SCAN's do, so it probably exaggerates differences between layers. The slab's free faces can set its gap. The melt's height is fixed by an assumed volume for each oxide, which the added thickness mostly repeats.", "note": "This is one small glass. Its step scatters from glass to glass by 0.6 to 1.2 V, depending on the layer, so only the mean of many is a prediction. A state's shares are as the DFT code divides it among the atoms, and another division would give other shares.", "zero_of_the_shifts": "The blank only adds HfO₂ to HfO₂, which should shift nothing, yet its vacuum step lies 0.26 ± 0.05 V from that of the stack with no layer, for an unknown cause. So the zero of these shifts is unsure by about that much, and those from the blank were mostly more negative than the measured ones.", "threshold_shift_of_all_cells_V": {"mean": 0.167, "standard_error": 0.069, "cells": 128, "mean_from_the_stack_with_no_layer": 0.431}, "r2SCAN": {"vacuum_step_hafnia_less_silica_eV": -2.481, "slab_gap_eV": 3.463, "highest_filled_state_shares": {"O": 0.96, "Si": 0.02, "Hf": 0.01, "Ti": 0.0, "Al": 0.01}, "lowest_empty_state_shares": {"O": 0.4, "Si": 0.0, "Hf": 0.6, "Ti": 0.0, "Al": 0.0}, "threshold_shift_V": 0.896, "largest_force_left_eV_per_angstrom": 0.113, "dopants": {"Al": {"effective_coordination_number": 4.05, "oxygen_bond_angstrom": 1.794, "share_of_its_oxygens_on_Si": 0.14, "share_of_its_oxygens_on_Hf": 0.71}, "Ti": {"effective_coordination_number": 3.87, "oxygen_bond_angstrom": 1.832, "share_of_its_oxygens_on_Si": 0.38, "share_of_its_oxygens_on_Hf": 0.25}}, "Si_O_Si_bridges": 43, "oxygens_on_one_Si": 10, "O_O_bonds": 0}, "structure_from_the_learned_potentials": {"cell_angstrom": [10.5, 10.5, 29.0], "elements": "O O Si O O O O Si O O O Si O O O Si O Si Si O O O O O O O Si O Si Si O O O Si O O Si O Si O Si O O O O Si O O Si O Si O O O O Si O O Si O O Si Si O O Si Si O Si Si O O O Hf O Hf O Hf Hf Hf Hf Hf O O O O O Hf O O O O O O O Hf O Hf O Hf O Hf O O Hf O Hf O Hf O O O Hf O O O O Hf O O O O O Hf O Hf Hf O O O Hf O Hf O O O O Hf O Hf O O O O Ti O O O Al O O Al O Al O Al Al O Ti Al O O O O O", "tags": "011101100111100111110100110110010101000001100110000011000111101100001101111222121222221211121211222122211122121111222122121211211211111122222121111111111111111111111", "positions_angstrom": [[8.967, 6.445, 8.457], [10.139, 10.417, 12.96], [2.48, 2.912, 11.879], [4.928, 6.809, 9.997], [9.405, 0.626, 8.343], [8.252, 7.268, 13.319], [9.422, 4.926, 10.677], [9.169, 3.607, 6.588], [5.308, 5.463, 5.629], [5.213, 4.743, 14.244], [6.8, 9.138, 12.58], [7.347, 7.711, 12.066], [3.942, 8.084, 12.066], [7.286, 8.563, 8.221], [1.901, 3.538, 7.87], [0.887, 0.284, 12.017], [8.309, 0.132, 10.747], [2.047, 4.374, 9.262], [9.556, 10.37, 9.753], [2.922, 9.459, 9.988], [4.008, 9.13, 7.71], [3.651, 4.686, 9.366], [6.119, 5.39, 8.062], [0.86, 5.498, 9.13], [4.519, 0.085, 11.752], [6.576, 0.101, 15.335], [3.455, 10.267, 8.705], [8.903, 2.541, 11.334], [3.376, 9.47, 11.546], [6.698, 5.622, 6.51], [3.082, 10.198, 5.548], [0.433, 0.284, 10.477], [2.336, 0.606, 7.881], [9.995, 10.346, 14.569], [7.866, 4.524, 6.163], [1.524, 1.711, 12.357], [9.377, 0.523, 6.716], [7.292, 7.122, 6.154], [1.704, 3.716, 6.267], [3.676, 7.601, 5.414], [1.979, 0.696, 6.286], [2.027, 9.704, 12.375], [6.101, 6.629, 12.272], [3.804, 6.419, 7.594], [4.608, 0.813, 9.228], [3.734, 4.914, 13.651], [7.479, 1.327, 13.167], [8.884, 2.026, 6.264], [8.414, 7.812, 9.131], [9.402, 3.874, 8.173], [4.685, 5.792, 8.785], [0.396, 0.261, 6.139], [1.69, 3.66, 10.673], [2.807, 3.627, 13.299], [2.661, 4.949, 5.704], [9.754, 5.168, 9.078], [0.123, 4.007, 5.906], [10.278, 3.765, 13.227], [7.766, 1.43, 11.6], [3.772, 5.544, 12.138], [7.768, 7.514, 10.559], [7.172, 8.71, 6.587], [9.164, 3.993, 12.035], [6.378, 1.842, 10.861], [8.358, 9.813, 6.218], [4.127, 9.036, 6.093], [3.829, 6.07, 6.011], [2.122, 2.226, 5.711], [4.645, 6.748, 11.582], [4.882, 1.319, 10.757], [5.762, 9.239, 5.921], [9.663, 8.794, 9.379], [0.369, 1.736, 19.713], [7.455, 3.285, 17.858], [1.62, 1.937, 15.183], [3.816, 9.4, 22.051], [0.315, 5.519, 23.531], [2.063, 1.564, 23.154], [2.592, 6.374, 16.55], [7.312, 4.156, 22.061], [5.452, 5.708, 19.426], [2.065, 6.816, 23.159], [9.054, 5.566, 21.579], [7.316, 7.964, 23.586], [9.052, 0.315, 21.568], [0.314, 7.962, 23.582], [3.8, 9.636, 19.674], [0.314, 4.153, 22.056], [7.311, 9.741, 19.958], [8.95, 9.852, 18.024], [3.693, 10.289, 16.007], [5.567, 8.286, 21.77], [5.539, 4.228, 17.972], [2.063, 5.565, 21.576], [3.77, 4.38, 19.925], [0.138, 8.461, 18.137], [7.312, 2.711, 23.584], [7.314, 9.402, 22.051], [9.061, 3.04, 21.767], [8.749, 6.086, 19.497], [9.063, 8.286, 21.767], [0.313, 9.401, 22.053], [7.308, 0.269, 23.525], [0.576, 4.388, 19.853], [7.01, 5.7, 14.159], [0.32, 9.638, 19.928], [9.06, 1.565, 23.153], [5.562, 3.039, 21.77], [1.976, 0.58, 19.46], [5.565, 5.568, 21.578], [2.122, 2.114, 17.842], [8.232, 5.49, 15.638], [0.383, 3.264, 18.179], [5.874, 9.479, 17.885], [3.816, 0.266, 23.524], [2.066, 3.036, 21.764], [0.314, 2.709, 23.577], [9.046, 0.714, 19.443], [5.561, 0.316, 21.566], [3.814, 7.96, 23.582], [7.294, 4.584, 19.876], [2.064, 8.286, 21.767], [3.866, 6.929, 19.982], [5.566, 6.815, 23.164], [0.876, 9.853, 15.245], [3.869, 3.065, 18.35], [5.562, 1.562, 23.154], [9.136, 4.766, 18.01], [9.505, 1.409, 14.979], [0.306, 0.268, 23.524], [5.566, 0.469, 19.436], [7.171, 1.761, 19.293], [1.993, 5.965, 19.599], [8.804, 7.485, 17.982], [6.888, 7.131, 19.338], [3.829, 1.682, 19.795], [7.311, 5.519, 23.541], [9.063, 6.816, 23.163], [3.811, 2.708, 23.584], [3.814, 4.152, 22.058], [2.061, 0.313, 21.571], [2.355, 4.827, 17.815], [3.814, 5.518, 23.533], [2.159, 7.714, 18.248], [7.189, 8.922, 14.388], [1.403, 10.165, 17.749], [0.173, 6.937, 19.604], [0.151, 3.961, 16.138], [9.748, 5.504, 16.389], [2.897, 5.813, 14.732], [7.847, 4.524, 12.798], [0.205, 2.888, 14.687], [7.252, 2.717, 16.045], [7.639, 1.505, 14.865], [3.869, 2.483, 11.192], [3.863, 8.145, 18.673], [5.315, 0.081, 16.523], [9.223, 2.19, 17.969], [2.033, 0.48, 16.1], [7.486, 8.69, 18.445], [4.377, 6.907, 17.474], [6.325, 7.599, 15.066], [0.522, 6.752, 16.617], [5.102, 1.499, 17.624], [8.87, 9.331, 15.056]]}, "structure_after_r2SCAN": {"cell_angstrom": [10.5, 10.5, 29.0], "elements": "O O Si O O O O Si O O O Si O O O Si O Si Si O O O O O O O Si O Si Si O O O Si O O Si O Si O Si O O O O Si O O Si O Si O O O O Si O O Si O O Si Si O O Si Si O Si Si O O O Hf O Hf O Hf Hf Hf Hf Hf O O O O O Hf O O O O O O O Hf O Hf O Hf O Hf O O Hf O Hf O Hf O O O Hf O O O O Hf O O O O O Hf O Hf Hf O O O Hf O Hf O O O O Hf O Hf O O O O Ti O O O Al O O Al O Al O Al Al O Ti Al O O O O O", "tags": "011101100111100111110100110110010101000001100110000011000111101100001101111222121222221211121211222122211122121111222122121211211211111122222121111111111111111111111", "positions_angstrom": [[8.967, 6.445, 8.457], [10.124, 10.447, 12.945], [2.481, 2.903, 11.852], [4.897, 6.822, 9.994], [9.405, 0.626, 8.343], [8.194, 7.268, 13.308], [9.41, 4.92, 10.674], [9.169, 3.607, 6.588], [5.308, 5.463, 5.629], [5.158, 4.751, 14.219], [6.716, 9.105, 12.512], [7.307, 7.684, 12.036], [3.978, 8.115, 12.086], [7.286, 8.563, 8.221], [1.901, 3.538, 7.87], [0.886, 0.265, 12.0], [8.311, 0.107, 10.737], [2.043, 4.37, 9.255], [9.559, 10.36, 9.738], [2.926, 9.456, 9.993], [4.008, 9.13, 7.71], [3.644, 4.694, 9.374], [6.119, 5.39, 8.062], [0.86, 5.498, 9.13], [4.456, 0.136, 11.775], [6.462, 0.094, 15.281], [3.455, 10.267, 8.705], [8.881, 2.525, 11.318], [3.36, 9.476, 11.552], [6.698, 5.622, 6.51], [3.082, 10.198, 5.548], [0.432, 0.275, 10.465], [2.336, 0.606, 7.881], [9.92, 10.34, 14.539], [7.866, 4.524, 6.163], [1.571, 1.668, 12.326], [9.377, 0.523, 6.716], [7.292, 7.122, 6.154], [1.704, 3.716, 6.267], [3.676, 7.601, 5.414], [1.979, 0.696, 6.286], [1.988, 9.648, 12.37], [6.076, 6.58, 12.238], [3.804, 6.419, 7.594], [4.608, 0.813, 9.228], [3.677, 4.916, 13.631], [7.472, 1.264, 13.142], [8.884, 2.026, 6.264], [8.414, 7.812, 9.131], [9.402, 3.874, 8.173], [4.685, 5.792, 8.785], [0.396, 0.261, 6.139], [1.674, 3.644, 10.66], [2.795, 3.607, 13.283], [2.661, 4.949, 5.704], [9.754, 5.168, 9.078], [0.123, 4.007, 5.906], [10.27, 3.73, 13.191], [7.757, 1.404, 11.572], [3.692, 5.594, 12.144], [7.772, 7.486, 10.551], [7.172, 8.71, 6.587], [9.147, 3.976, 12.01], [6.37, 1.83, 10.855], [8.358, 9.813, 6.218], [4.127, 9.036, 6.093], [3.829, 6.07, 6.011], [2.122, 2.226, 5.711], [4.611, 6.758, 11.572], [4.865, 1.332, 10.749], [5.762, 9.239, 5.921], [9.669, 8.783, 9.382], [0.269, 1.733, 19.67], [7.367, 3.279, 17.807], [1.54, 1.882, 15.135], [3.703, 9.394, 22.0], [0.201, 5.512, 23.48], [1.95, 1.557, 23.103], [2.5, 6.38, 16.524], [7.198, 4.15, 22.01], [5.33, 5.709, 19.351], [1.951, 6.809, 23.108], [8.941, 5.56, 21.528], [7.203, 7.957, 23.535], [8.939, 0.309, 21.517], [0.201, 7.955, 23.53], [3.692, 9.62, 19.638], [0.2, 4.146, 22.005], [7.206, 9.727, 19.912], [8.843, 9.855, 17.973], [3.594, 10.202, 15.98], [5.454, 8.279, 21.719], [5.444, 4.192, 17.932], [1.95, 5.559, 21.524], [3.667, 4.364, 19.873], [0.032, 8.452, 18.081], [7.198, 2.704, 23.532], [7.2, 9.395, 22.0], [8.947, 3.033, 21.716], [8.644, 6.076, 19.447], [8.95, 8.279, 21.716], [0.199, 9.394, 22.001], [7.195, 0.262, 23.474], [0.467, 4.384, 19.814], [6.963, 5.684, 14.12], [0.213, 9.635, 19.88], [8.946, 1.559, 23.102], [5.449, 3.033, 21.718], [1.875, 0.58, 19.416], [5.452, 5.561, 21.526], [2.024, 2.104, 17.802], [8.142, 5.453, 15.63], [0.291, 3.251, 18.145], [5.784, 9.472, 17.838], [3.702, 0.26, 23.473], [1.952, 3.03, 21.713], [0.201, 2.703, 23.525], [8.942, 0.704, 19.391], [5.448, 0.31, 21.514], [3.701, 7.954, 23.53], [7.189, 4.581, 19.824], [1.951, 8.28, 21.716], [3.744, 6.92, 19.968], [5.452, 6.808, 23.113], [0.771, 9.79, 15.243], [3.773, 3.045, 18.298], [5.448, 1.555, 23.103], [9.061, 4.76, 17.969], [9.44, 1.398, 14.977], [0.192, 0.262, 23.473], [5.463, 0.458, 19.38], [7.062, 1.749, 19.241], [1.88, 5.96, 19.556], [8.694, 7.486, 17.949], [6.776, 7.124, 19.306], [3.738, 1.676, 19.756], [7.197, 5.513, 23.49], [8.949, 6.81, 23.112], [3.697, 2.702, 23.532], [3.701, 4.146, 22.007], [1.948, 0.307, 21.52], [2.25, 4.828, 17.774], [3.7, 5.512, 23.482], [2.059, 7.719, 18.21], [7.081, 8.934, 14.326], [1.288, 10.164, 17.712], [0.065, 6.934, 19.556], [0.072, 3.929, 16.104], [9.671, 5.47, 16.344], [2.829, 5.78, 14.732], [7.84, 4.499, 12.802], [0.144, 2.861, 14.656], [7.164, 2.683, 16.009], [7.57, 1.471, 14.836], [3.89, 2.534, 11.168], [3.749, 8.127, 18.66], [5.211, 0.049, 16.472], [9.125, 2.188, 17.942], [1.945, 0.428, 16.057], [7.382, 8.682, 18.405], [4.294, 6.865, 17.498], [6.244, 7.589, 15.012], [0.425, 6.73, 16.592], [4.98, 1.462, 17.569], [8.765, 9.352, 15.0]]}, "run_times": ["melt and quench of 2 cells with the learned potential PET-MAD, 64 runs (165 atoms): 2,324 to 6,083 s each on 4 vCPUs (AMD EPYC, Intel Xeon).", "r²SCAN relaxation, 128 runs (165 atoms): 109 to 715 s each on 16 vCPUs (AMD EPYC, Intel Xeon).", "HSE06 single point, 4 runs (165 atoms): 461 to 932 s each on 16 vCPUs (AMD EPYC, Intel Xeon)."]}